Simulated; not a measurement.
{"formula": "Ca2MnInO5", "space_group": "P2_1", "property": "lattice thermal conductivity", "of": {"temperature_K": 600}, "method": {"name": "the phonons' Boltzmann equation with three-phonon, four-phonon and isotope scattering but none by spins, and wave-like tunnelling between branches, on forces from r²SCAN+U", "program": "The DFT code, phono3py 4.13 and FourPhonon 1.3, with our own scripts for the force constants", "known_error": "In our tests near 300 K, some in PBEsol, crystals that were too anharmonic for this method or had imaginary modes came out at 0.3 to 4 times the measured value."}, "notes": ["The crystal is taken as perfectly ordered, and any mixing of its elements on one kind of site, as in a solid solution, would usually lower the conductivity, and greatly if their masses differ widely.", "The forces are those of the antiferromagnetic state that was calculated, at 0 K. Heat that the spins carry is left out, and so is their scattering of phonons. That scattering would lower the lattice's part, above all where the spins are disordered. In our test at 300 K, MnF₂, MnO and MnTe, and NiO and Fe₂O₃ with a U, came out at 0.7 to 1.4 times their measured conductivities, but Cr₂O₃ at 3.4 times.", "An element's sites are numbered in the order in which the structure lists them.", "Wavevectors q are in the reciprocal axes of the conventional cell.", "The remaining notes are on the crystal's structure and ground state.", "In our tests on oxides, the gap in r²SCAN with a U missed measured ones by 0.5 eV on average, and was about as often too wide as too narrow.", "r²SCAN+U can choose the wrong magnetic order, or give one to a crystal that really has none."], "caution": "Some of these results are doubtful; see the notes after them.", "structure": {"cell": {"a": 3.274, "b": 10.751, "c": 6.612, "beta": 103.91}, "sites": [["Ca", "2a", 0.0482, 0, 0.1735], ["Ca", "2a", 0.1577, 0.6221, 0.2963], ["Mn", "2a", 0.4354, 0.7708, 0.9412], ["In", "2a", 0.2451, 0.3524, 0.4401], ["O", "2a", 0.0695, 0.3754, 0.1117], ["O", "2a", 0.2495, 0.9903, 0.5314], ["O", "2a", 0.2901, 0.7238, 0.6418], ["O", "2a", 0.4261, 0.3167, 0.7672], ["O", "2a", 0.4506, 0.1033, 0.9795]], "relaxed_in": "r²SCAN+U (U = 1.7 eV on Mn)", "starting_structure": "a calculated one from the Alexandria database"}, "values": {"conductivity_W_per_m_K": null}, "ground_state": {"method": "r²SCAN+U", "program": "dft", "energy_above_hull_meV_per_atom": 81, "magnetic_order": "antiferromagnetic"}, "notes_on_the_results": {"notes": ["The conductivity isn't settled, since at 600 K the calculated widths of its phonons are on average 8.9% of their frequencies, and we trust this perturbation theory only up to 8%. The fitted force constants give no imaginary phonon.", "The solution itself came to 1.63 W/(m K), as a mean over directions. That and the figures below may be far off, and count as no values. In our tests, crystals that were too anharmonic mostly came out at 0.4 to 0.9 times their measured conductivities, but CuI at 4 times. The force constants were fitted to the forces in 70 randomly displaced supercells, with Born charges found by perturbation theory with PBEsol+U, on the crystal as relaxed in that, with a U of 3.9 eV on Mn.", "By direction, the solution came to 2.13 W/(m K) along a, 1.15 along b and 1.61 along c.", "The heat capacity is 3.12 MJ/(m³ K). In displacements as large as classical thermal motion's, the cubic forces are 24% of the harmonic ones. The strongest bonds set that figure, which says little of a loosely held atom. Over all the modes, most of which carry little heat, the phonons' widths are on average 8.9% of their frequencies. Four-phonon collisions make 22% of the scattering of those that carry the heat.", "Half of the heat is carried by phonons below 79 cm⁻¹, and nine tenths below 356, in a spectrum that reaches 679. Half is carried by free paths of over 2.2 nm, in modes that hold 1.7% of the heat capacity. Half is carried by phonons that are faster than 2.6 km/s, and half by those that live longer than 0.81 ps. These medians follow whichever modes still carry the heat, so more scattering can raise them.", "By frequency, in steps of 50 cm⁻¹ from zero, the shares of the heat are 24, 34, 14, 8, 3, 3, 2, 3, 2 and 1%, with 4% above 500. By branch, counted from the lowest at each wavevector, the first 6 carry 12, 18, 12, 13, 5 and 3%, and the other 48 together 37%.", "These are the 8 modes with the largest shares of the heat on this mesh of 455 wavevectors, each with its number of equivalent wavevectors, its frequency, speed and lifetime, and their joint share: branch 4 at q = (0, 0, 1/7), ×2, 58 cm⁻¹, 7.4 km/s, 3.7 ps, 3.5%; branch 3 at q = (1/13, 0, 0), ×2, 52 cm⁻¹, 6.0 km/s, 3.9 ps, 2.7%; branch 4 at q = (0, 1/5, 1/7), ×4, 66 cm⁻¹, 6.5 km/s, 2.2 ps, 2.6%; branch 2 at q = (1/13, 1/5, 0), ×4, 36 cm⁻¹, 3.5 km/s, 6.1 ps, 2.3%; branch 3 at q = (0, 1/5, 0), ×2, 29 cm⁻¹, 4.6 km/s, 7.7 ps, 2.3%; branch 2 at q = (0, 1/5, 0), ×2, 21 cm⁻¹, 3.3 km/s, 13 ps, 2.0%; branch 2 at q = (1/13, 1/5, −1/7), ×4, 44 cm⁻¹, 3.6 km/s, 3.9 ps, 1.5%; branch 1 at q = (1/13, 1/5, 0), ×4, 28 cm⁻¹, 3.2 km/s, 4.8 ps, 1.5%. The modes nearest Γ also stand for the longer waves that the mesh misses, so their shares, and those of the lowest frequencies, depend on the mesh. The four-phonon rates are sampled at random, so the lifetime and share of a mode that is scattered mostly that way can be far off.", "It would be 18% higher without four-phonon scattering, the same with one isotope of each element, and 2% lower by relaxation times, which treat every collision as resisting the flow. Tunnelling between modes gives 45% of it, or 0.74 W/(m K), which is left out of the shares of the heat above. Our own correction for the longest sound waves, which phono3py's mesh samples poorly, gives 6% of the conductivity. In grains of 100 nm, whose walls scatter every phonon, it is 1.56 W/(m K), or 96% as much. That includes 0.74 W/(m K) of tunnelling, which was calculated again with the walls' scattering added to the modes' widths. Of the heat in those grains, tunnelling aside, half is carried below 87 cm⁻¹ and nine tenths below 368, and the lowest three branches carry 40%. With tunnelling, the conductivity within such a grain is 2.06 W/(m K) along a, 1.10 along b and 1.54 along c. Tunnelling isn't calculated again for the mean values without four-phonon scattering and with one isotope of each element, but is held at 0.74 W/(m K).", "By the fitted force constants, the lowest optical mode at Γ is 36 cm⁻¹, moving the atoms mostly along a, with 32% of its kinetic energy on In, 27% on O, 22% on Ca (18% on Ca1) and 19% on Mn; and the lowest mode of the waves that double the cell, at q = (0, 1/2, 0), is 29 cm⁻¹, moving the atoms mostly along a, with 35% of its kinetic energy on In, 25% on O, 21% on Ca (14% on Ca1) and 19% on Mn. Under 40 cm⁻¹ the fit can be off by tens of cm⁻¹, and can hide a weak instability. A mode can be low because its atoms are heavy, so these shares needn't show which atom is held most loosely.", "At 600 K its phonons are strongly damped. Heat then also shifts their frequencies, which is left out, and can change the value by a third or more.", "A separate calculation of its harmonic spectrum, by frozen waves, found no imaginary mode at its own wavevectors.", "The remaining notes are on the crystal's structure and ground state.", "The crystal's relaxation began in space group Cmc2_1 with 18 atoms in the primitive cell, and didn't keep that symmetry."]}, "run_times": {"this_property": ["Drawing of randomly displaced supercells: 5 s on 4 vCPUs (AMD EPYC).", "r²SCAN+U single point, 74 runs (spin-polarised): from 31 s (108 atoms, 6 k-points) to 12 min (180 atoms, 12 k-points) on 16 vCPUs, summing to 3.4 h.", "PBEsol+U single point, 2 runs (36 atoms, 24 k-points, spin-polarised): 44 to 66 s each on 4 vCPUs (Intel Xeon).", "PBEsol+U single point (36 atoms, 96 k-points, spin-polarised): 41 s on 16 vCPUs (Intel Xeon).", "PBEsol+U search for the lowest filling of the orbitals (36 atoms, 8 k-points, spin-polarised, light settings): 51 s on 4 vCPUs (Intel Xeon).", "PBEsol+U relaxation (36 atoms, 24 k-points, spin-polarised, 7 steps): 50 s on 16 vCPUs (Intel Xeon).", "PBEsol+U single point with band energies, 2 runs (36 atoms, 96 k-points, spin-polarised): 33 s (bands at 6 k-points) and 2.8 min (bands at 78 k-points) on 16 vCPUs.", "PBEsol+U DFPT permittivity and Born charges with their ground state (36 atoms, 32 k-points, further k-points of its own for the field's response, spin-polarised): 2.5 min on 16 vCPUs (Intel Xeon).", "phono3py and FourPhonon, phonon Boltzmann transport with three-phonon scattering and randomly sampled four-phonon processes, after a fit of force constants to given forces (18 atoms, 455 three-phonon q-points): 12 min on 16 vCPUs (AMD EPYC).", "Together these used 59 vCPU-hours."]}}